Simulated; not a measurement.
{"material": "P-3m1 PtTe₂(0001) on P-6m2 WC(10-10)", "family": "joints between two conductors", "design": {"substrate": "WC", "film": "PtTe2", "fit": 1}, "method": "One abrupt interface between two stoichiometric slabs in vacuum, at 0 K, with the film strained to the substrate. Indices are on the axes of each space group's standard setting. Each crystal was relaxed beforehand in r²SCAN+rVV10 in VASP. The learned potential PET-MAD ranked its faces and endings, and with D3 chose the arrangement, and but for magnetic metals and some other magnets set the film's thinning and inner displacements and each slab's far face, which DFT holds as they are. r²SCAN+rVV10 in our DFT code (PAW, 480 eV, dipole correction) relaxed up to 6 Å on each side of the interface, and the same atoms of each slab alone, for up to three pairs of endings. The values are those of the pair with the highest work of separation less the cost of its two cuts, which is the potential's less what the bare slabs gain in DFT.", "check_against_measurements": {"summary": "The works were compared with published values for 30 pairs. The 6 pairs of solid elements, whose values rest on estimated surface energies, were 0.27 J/m² off (root mean square), but the 24 of a metal on a carbide, nitride or boride, mostly measured as liquid drops and then raised by 28% (the median by which the solid metals' calculated surface energies exceed their liquids' measured surface tensions), were 1.3 J/m² too high on average, and their differences hardly beat predicting none (1.15 against 1.26 J/m²). The work functions of 41 faces, nearly all of elements, were 0.31 eV off, and 0.11 eV too low on average. Works between other compounds, and the distance, are unchecked. About a fifth of the library was added after this comparison: most of its magnets, ordered alloys and semimetals, every crystal of over 24 atoms, and those with Pr, Nd or a noble gas.", "properties": {"work of separation": {"bar": "missed, with an error in a change of 1.18 J/m², against a bar of 0.45 and 1.44 for predicting no change", "least_change_taken_as_resolved": "1.45 J/m²"}, "contact potential": {"bar": "missed, with an error in a change of 0.41 eV, against a bar of 0.30 and 0.82 for predicting no change", "least_change_taken_as_resolved": "0.45 eV"}}}, "warnings": ["Nothing tests how far the two crystals would react in time, or whether this interface could be grown. Other faces, endings or oxygen contents can give very different values."], "substrate": {"formula": "WC", "space_group": "P-6m2", "lattice_lengths_A": [2.905, 2.905, 2.833], "face": "(10-10)", "cells_in_the_ending": 1, "outer_planes_before_relaxing": "C, W at 0.8 Å, C at 2.5 Å", "on_the_relaxed_bare_face": "each element's outermost atom lies at a depth of 0.0 Å for C and 0.6 Å for W", "bare_work_function_eV": 5.45}, "film": {"formula": "PtTe2", "space_group": "P-3m1", "lattice_lengths_A": [4.042, 4.042, 5.304], "face": "(0001)", "cells_in_the_ending": 1, "outer_planes_before_relaxing": "Te, Pt at 1.4 Å, Te at 2.7 Å", "on_the_relaxed_bare_face": "each element's outermost atom lies at a depth of 0.0 Å for Te and 1.4 Å for Pt", "note": "The lattice lengths are the unstrained crystal's, and the bare levels the strained film's.", "bare_work_function_eV": 4.48}, "fit": "3 cells of PtTe₂(0001) on 5 of WC(10-10), with [11-20] along [1-213], in 41.1 Å² and 77 atoms; the film is strained by +0.7% and −3.8% in the plane and +2.9% along its normal", "values": {"work_of_separation_J_per_m2": 1.03, "shortest_distance_across_A": 2.2, "contact_potential_eV": -0.97}, "standard_errors": {}, "definitions": {"work_of_separation_J_per_m2": "The energy to part the interface into two relaxed slabs, with the film still strained.", "shortest_distance_across_A": "The shortest distance between an atom of the substrate and one of the film.", "contact_potential_eV": "The film's work function less the substrate's, on the bare faces that join."}, "search": ["the learned potential PET-MAD, with D3's dispersion, relaxed 32 placings, and has a work of separation of 0.66 J/m² for this one", "WC ends, before relaxing and in one cell of its face, in C, W at 0.8 Å, C at 2.5 Å", "PtTe₂ ends, before relaxing and in one cell of its face, in Te, Pt at 1.4 Å, Te at 2.7 Å"], "other_endings": [], "bonding": "shortest distance across 2.20 Å (Te–C, the film's atom first); contacts within 1.17 times their covalent radii and 0.7 Å of both atoms' shortest: Te–C 4.9 per nm² at 2.20–2.21 Å, Te–W 2.4 per nm² at 2.95 Å", "structure": {"cell_A": [[2.833, 2.905, 0.0], [-8.499, 5.81, 0.0], [0.0, 0.0, 40.32]], "symbols": "W C W C W C W C W C W C W C W C W C W C W C W C W C W C W C W C W C W C W C W C W C W C W C W C W C Te Pt Te Te Pt Te Te Pt Te Te Pt Te Te Pt Te Te Pt Te Te Pt Te Te Pt Te Te Pt Te", "substrate_atoms": 50, "positions_from_the_learned_potential_A": [[-5.67, 5.81, 6.82], [-4.25, 7.26, 7.54], [-5.67, 7.26, 9.25], [-4.25, 5.81, 10.1], [-5.67, 5.81, 11.78], [-4.25, 7.26, 12.62], [-5.66, 7.26, 14.3], [-4.25, 5.81, 15.12], [-5.65, 5.8, 16.83], [-4.25, 7.26, 17.58], [-2.84, 2.9, 6.82], [-1.42, 4.36, 7.54], [-2.83, 4.36, 9.25], [-1.42, 2.9, 10.1], [-2.83, 2.9, 11.78], [-1.42, 4.36, 12.62], [-2.83, 4.35, 14.3], [-1.42, 2.9, 15.14], [-2.83, 2.9, 16.88], [-1.41, 4.35, 17.45], [-2.84, 5.81, 6.82], [-4.25, 4.36, 7.54], [-5.67, 4.36, 9.25], [-1.42, 5.81, 10.1], [-2.83, 5.81, 11.78], [-4.25, 4.36, 12.62], [-5.66, 4.36, 14.3], [-1.41, 5.81, 15.13], [-2.81, 5.79, 16.82], [-4.28, 4.38, 17.45], [2.83, 2.9, 6.82], [1.41, 1.45, 7.54], [-0.0, 1.45, 9.25], [-7.09, 5.81, 10.1], [-0.0, 0.0, 11.78], [1.42, 1.45, 12.62], [0.0, 1.45, 14.3], [-7.08, 5.81, 15.13], [-0.01, 0.02, 16.82], [-7.07, 7.26, 17.58], [-0.0, 2.9, 6.82], [-1.42, 1.45, 7.54], [-0.0, 4.36, 9.25], [1.41, 2.9, 10.1], [-0.0, 2.9, 11.78], [-1.42, 1.45, 12.62], [0.0, 4.36, 14.3], [1.42, 2.91, 15.13], [-0.01, 2.92, 16.82], [-1.38, 1.43, 17.51], [-1.31, 1.63, 33.5], [-0.67, 3.86, 32.09], [0.91, 2.21, 30.69], [-1.28, 1.47, 27.98], [-0.64, 3.71, 26.58], [0.94, 2.07, 25.18], [-1.26, 1.34, 22.54], [-0.64, 3.57, 21.15], [0.99, 1.86, 19.71], [-6.03, 6.47, 33.5], [-8.23, 5.79, 32.09], [-3.81, 7.05, 30.69], [-6.0, 6.31, 27.98], [-8.2, 5.64, 26.58], [-3.79, 6.91, 25.18], [-6.0, 6.18, 22.49], [-5.35, 8.39, 21.09], [-3.76, 6.75, 19.67], [-2.25, 5.51, 33.5], [-4.45, 4.83, 32.09], [-2.87, 3.18, 30.69], [-2.22, 5.35, 27.98], [-4.42, 4.68, 26.58], [-2.84, 3.04, 25.18], [-2.24, 5.25, 22.53], [-4.41, 4.53, 21.1], [-2.8, 2.86, 19.78]], "relaxed_positions_A": [[-5.67, 5.81, 6.82], [-4.25, 7.26, 7.54], [-5.67, 7.26, 9.25], [-4.25, 5.81, 10.1], [-5.67, 5.81, 11.78], [-4.25, 7.26, 12.62], [-5.66, 7.26, 14.3], [-4.25, 5.81, 15.12], [-5.65, 5.8, 16.81], [-4.26, 7.27, 17.56], [-2.84, 2.9, 6.82], [-1.42, 4.36, 7.54], [-2.83, 4.36, 9.25], [-1.42, 2.9, 10.1], [-2.83, 2.9, 11.78], [-1.42, 4.36, 12.62], [-2.83, 4.36, 14.29], [-1.42, 2.9, 15.13], [-2.83, 2.91, 16.85], [-1.42, 4.36, 17.45], [-2.84, 5.81, 6.82], [-4.25, 4.36, 7.54], [-5.67, 4.36, 9.25], [-1.42, 5.81, 10.1], [-2.83, 5.81, 11.78], [-4.25, 4.36, 12.62], [-5.66, 4.36, 14.29], [-1.42, 5.81, 15.11], [-2.82, 5.79, 16.79], [-4.27, 4.38, 17.42], [2.83, 2.9, 6.82], [1.41, 1.45, 7.54], [-0.0, 1.45, 9.25], [-7.09, 5.81, 10.1], [0.0, 0.0, 11.78], [1.42, 1.45, 12.62], [-0.0, 1.45, 14.3], [-7.08, 5.81, 15.14], [-0.01, 0.01, 16.81], [-7.08, 7.26, 17.57], [-0.0, 2.9, 6.82], [-1.42, 1.45, 7.54], [-0.0, 4.36, 9.25], [1.41, 2.9, 10.1], [0.0, 2.9, 11.78], [-1.42, 1.45, 12.62], [-0.0, 4.36, 14.29], [1.42, 2.9, 15.13], [-0.01, 2.92, 16.8], [-1.38, 1.43, 17.49], [-1.3, 1.61, 33.45], [-0.67, 3.84, 32.03], [0.92, 2.19, 30.64], [-1.27, 1.45, 27.93], [-0.63, 3.69, 26.53], [0.94, 2.05, 25.13], [-1.26, 1.33, 22.52], [-0.65, 3.6, 21.17], [0.96, 1.89, 19.68], [-6.02, 6.46, 33.45], [-8.22, 5.78, 32.03], [-3.81, 7.04, 30.64], [-5.99, 6.29, 27.93], [-8.19, 5.62, 26.53], [-3.78, 6.89, 25.13], [-6.01, 6.18, 22.5], [-5.35, 8.39, 21.08], [-3.79, 6.77, 19.66], [-2.24, 5.49, 33.45], [-4.44, 4.81, 32.03], [-2.86, 3.16, 30.64], [-2.21, 5.33, 27.93], [-4.41, 4.66, 26.53], [-2.83, 3.02, 25.13], [-2.27, 5.25, 22.52], [-4.44, 4.55, 21.1], [-2.82, 2.89, 19.8]], "largest_force_eV_per_A": 0.029}, "run_times": ["structure search with the learned potential PET-MAD and D3 (77 atoms): 123 s on 16 vCPUs (AMD EPYC).", "r²SCAN+rVV10 relaxation of a slab in our DFT code, 3 runs (27 to 77 atoms): 27 to 130 s each on 16 vCPUs (AMD EPYC).", "r²SCAN+rVV10 single point of a slab in our DFT code, 3 runs (27 to 77 atoms): 33 to 139 s each on 16 vCPUs (AMD EPYC, Intel Xeon)."]}